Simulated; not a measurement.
{"what": "the F 1s, Si 2p, Ga 2p and N 1s XPS lines at a defect", "defect": "a vacancy of O", "passivant": "F", "place": "0.7 Å into the amorphous SiO₂ from interface 1, the Ga face, (0001), of GaN under SiO₂", "stack": "SiO₂ on the polar faces of GaN", "series": ["XPS lines: the passivants of one O vacancy (at O153, a vacancy of O) in a stack of SiO₂ on the polar faces of GaN, by the passivant"], "model": "The clean cell has 266 atoms and is 11.5 × 11.5 Å in the plane. It repeats 12 Å of GaN and 13 Å of amorphous SiO₂, with no vacuum. In the plane the GaN has r²SCAN's lattice constant (a = 3.184 Å). The film is one small, fully bonded network of about 2.3 g/cm³, which stands in for the glass. Interface 1 has 12 Ga–O bonds to the film. Interface 2 has seven N–Si and four N–Ga bonds to the film, with four Ga atoms in the film beside it. Both faces' bonding was chosen by counting electrons, to fill every bond and to offset the crystal's polarisation. The cell has one threefold Ga atom and three threefold O atoms. The cell is one of 48 networks that were annealed by switching bonds under a model of springs, with six H atoms on chosen sorts of site. The learned potential PET-MAD relaxed the lowest, and r²SCAN chose among eight for a low energy, a clean gap, a small field in the channel and a usual density. The cell was aged until 47 anneals and pushes with PET-MAD proposed nothing that r²SCAN put 0.01 eV lower. r²SCAN then relaxed its atoms and its period. A real interface has many local structures, and this is only one.", "method": "XPS binding energies by ΔSCF in VASP 6.6.1, with plane waves to 420 eV and PAW potentials, in the screened hybrid HSE06, the meta-GGA r²SCAN and the GGA PBEsol, each self-consistent. A binding energy is the total energy with one core electron taken from one atom, less the ground state's, with the atoms held. The valence electrons relax about the hole. The hole is spherical and has no spin, and the other core electrons are frozen, so there are no multiplets, spin–orbit splittings, satellites or widths. The structures were relaxed beforehand in our DFT code's HSE06. The runs have the one k-point (¼, ¼, ¼). The electron leaves the cell, and the hole's periodic images are removed by this study's own solution of Komsa and Pasquarello's model, with the layers' calculated optical permittivities. That leaves a lone hole at its nearest interface, with the thick layer on each side going on for ever, and with any layer of under 8.5 Å between them as it is. No layer has free carriers. The defect has the lowest form that a search found near its site, from starts that were built by rule or proposed by learned potentials. It's named as it was built, and its bonds show what it became. Only a few of the added and near atoms have a hole. Most near ones were picked for a bond to an added atom or for the largest change of their potential in our DFT code, so they aren't typical. Each charge has the spin that a search for lower electronic states found in our DFT code, and keeps it with the hole. Of the charges that stayed at the defect, those given are up to three that HSE06 has lowest as the Fermi level crosses the gap of GaN, with the one at its top, and the neutral one of a bare O vacancy. None under −4 was tried, and those over +4 only for some impurities and added protons. The defect's own images are removed by that model too, with static permittivities, and its cell is lined up with the clean stack at the far atoms. The PAW files are F, Ga_d, H, N, O and Si_GW. VASP's warning from BRMIX comes once, as a charged cell's run starts from neutral atoms' densities, and is harmless there. Where mixing didn't settle, a run went on by direct minimisation, and any error from FEXCP is that first try's.", "known_errors": "Against measurements, this study's HSE06 values (r²SCAN's at metals) were off on average by 0.32 eV (28.4%) in 55 shifts of atoms at interfaces or defects (with the right sign in 50 of the 51 of 0.3 eV or more), 0.33 eV (12.1%) in 16 shifts between layers (with the right sign in 16 of the 16 of 0.3 eV or more) and 0.42 eV (42% of a typical shift of 1 eV) in 38 lines counted from another element's or from a metal's Fermi level. Our marks are 25% with nine right signs in ten for each of the first two groups, and 0.5 eV for the third. By those, the first misses. Without GeO₂'s values, whose miss led us to change Ge's PAW file, the first group was 0.29 eV (26.6%) off, and the first misses. 49 more measured values have no calculated one. A measured peak's assignment to a bonding is itself often inferred, and some were measured on another shell, as Ga's and Ge's 3d. Of the shifts in the first two groups, Si's 36 were 0.20 eV (10.8%) off; Ga's 6 were 0.39 eV (55%) off, too small. As a test of the frozen core, HSE06's shifts between gas molecules were set against all-electron ΔSCF in PySCF: F 1s was, on average over 9 shifts, 0.05 eV (3%) off, mostly too large; Si 2p was, on average over 5 shifts, 0.26 eV (12%) too large; Ga 2p was, on average over 2 shifts, 0.08 eV (5%) too large; N 1s was, on average over 5 shifts, 0.07 eV (2%) off. In r²SCAN, a cell of twice the area moved six shifts in three clean stacks by up to 0.04 eV (4% of a shift of 1 eV), and a 4 × 4 mesh of k-points by up to 0.01. A shift between two layers includes this model's interface dipole. Its error can only be judged from the band offsets, which have the functional's own error too. In our DFT code's HSE06 its barrier for holes from GaN into amorphous SiO₂, at its (0001) face, is 1.16 eV (53%) under the median of 4 laboratories' measurements, which span 1.4 eV. In our DFT code's HSE06 its barrier for holes from GaN into amorphous SiO₂, at its (000-1) face, is 1.60 eV (60%) under the median of 2 laboratories' measurements, which span 1.1 eV. Over this study's defects the size checks average 0.02, 0.03 and 0.07 eV at charges 0, ±1 and ±2 (about 9, 3 and 6% of the initial-state changes), though far-reaching forms have none. At ±3 and ±4, where few have one, the correction for the defect's images averages 0.4 eV (25%). No higher charge has one, so those are the least sure. ", "notes": ["An unpaired electron splits the lines of the atoms that it lies on, and the values are of the mean."], "conventions": "A shift is positive where the binding energy is higher, and counts from a layer's mean line in the clean stack: Si 2p from that of the amorphous SiO₂ and Ga 2p and N 1s from that of the GaN. A mean line is that of the layer's regular inner atoms, with their mean initial state and the mean screening of up to three of them. A shift's initial-state part is that of the core's Kohn–Sham level in the ground state, and its final-state part is the rest, which comes from how the hole is screened. Each binding energy is calculated as a difference from the same line in a gas, and put on an absolute scale by the measured F 1s at 694.23 eV in HF (as given in Huang, J. Chem. Theory Comput., 20, 7990, 2024), Si 2p at 107.3 eV in SiH₄ (as given in Ozaki, arXiv:1607.05544, 2016) and N 1s at 405.56 eV in NH₃ (as given in Huang, J. Chem. Theory Comput., 20, 7990, 2024). A shift uses no measured value. The valence edge of GaN is its bulk's, at the layer's middle in the clean stack, in each functional's own bands, and a crystal's includes spin–orbit coupling. Its distance from this cell's last filled level is our DFT code's, with r²SCAN's for PBEsol. A measurement from the Fermi level is higher by that level's height over the edge. An IAO charge is an atom's charge in our DFT code's intrinsic atomic orbitals, in HSE06, without the hole. Atoms keep their numbers in the clean stack. A depth counts from the plane that divides two layers, which an interface's own atoms can lie on either side of. Interface 1 is the Ga face, (0001), of GaN under SiO₂. Interface 2 is the N face, (000-1), of GaN under SiO₂. Added atoms follow the last. A change is an atom's binding energy with the defect, less its own in the clean stack. Places in Å count from the defect's centre, with z across the layers.", "mean_lines_of_the_clean_stack": [{"line": "Ga 2p", "layer": "GaN", "inner_atoms": 45, "of_which_a_hole_counts_in_the_mean": 1, "shift_eV": "the zero", "Ga 2p binding energy from the valence edge of GaN, less that of gaseous GaCl₃ from the vacuum, eV": {"HSE06": -11.11, "r²SCAN": -10.52, "PBEsol": -10.16}, "standard_deviation_of_their_initial_state_shifts_in_PBEsol_eV": 0.11, "slope_of_the_layer's_initial_state_shifts_along_z_in_PBEsol_eV_per_nm": -0.02, "part of the line that is screening by the other layers, in the continuum model, eV": 0.05}, {"line": "N 1s", "layer": "GaN", "inner_atoms": 45, "of_which_a_hole_counts_in_the_mean": 1, "shift_eV": "the zero", "N 1s binding energy from the valence edge of GaN, eV": {"HSE06": 395.29, "r²SCAN": 395.77, "PBEsol": 396.26}, "standard_deviation_of_their_initial_state_shifts_in_PBEsol_eV": 0.08, "slope_of_the_layer's_initial_state_shifts_along_z_in_PBEsol_eV_per_nm": -0.02, "part of the line that is screening by the other layers, in the continuum model, eV": 0.05}, {"line": "Si 2p", "layer": "amorphous SiO₂", "inner_atoms": 19, "of_which_a_hole_counts_in_the_mean": 3, "shift_eV": "the zero", "Si 2p binding energy from the valence edge of GaN, eV": {"HSE06": 100.65, "r²SCAN": 101.21, "PBEsol": 101.28}, "standard_deviation_of_their_initial_state_shifts_in_PBEsol_eV": 0.14, "slope_of_the_layer's_initial_state_shifts_along_z_in_PBEsol_eV_per_nm": 0.08, "part of the line that is screening by the other layers, in the continuum model, eV": -0.13}], "the_same_atoms_in_the_clean_stack": [{"atom": "Si185", "place": "1.8 Å into the amorphous SiO₂ from interface 1", "bonds_angstrom": {"O238": 1.606, "O228": 1.615, "O243": 1.627, "O153": 1.668}, "iao_charge": 1.78, "Si 2p shift, eV": {"HSE06": -0.7, "r²SCAN": -0.71, "PBEsol": -0.71}, "parts_of_PBEsol's_shift_eV": {"initial_state": -0.31, "final_state": -0.4}}, {"atom": "Ga136", "place": "0.8 Å into the GaN from interface 1", "bonds_angstrom": {"N129": 1.903, "N121": 1.941, "N122": 1.974, "O153": 2.153}, "iao_charge": 0.96, "Ga 2p shift, eV": {"HSE06": 0.77, "r²SCAN": 0.69, "PBEsol": 0.64}, "parts_of_PBEsol's_shift_eV": {"initial_state": 0.45, "final_state": 0.19}}, {"atom": "N129", "place": "1.6 Å into the GaN from interface 1", "bonds_angstrom": {"Ga114": 1.876, "Ga136": 1.903, "Ga150": 1.93, "Ga145": 1.956}, "iao_charge": -0.89, "N 1s shift, eV": {"HSE06": -0.41, "r²SCAN": -0.4, "PBEsol": -0.38}, "parts_of_PBEsol's_shift_eV": {"initial_state": -0.55, "final_state": 0.17}}], "with_the_defect": [{"charge": "+1", "net_spin_moment_mu_B": 0, "Fermi levels at which our DFT code's HSE06 has it lowest of the charges that stayed at the defect, in eV over the valence edge of GaN where that layer comes nearest, in a gap of 3.21 eV": [0.0], "place": "1.0 Å into the amorphous SiO₂ from interface 1", "new_bonds_angstrom": {"Ga150–F267": 2.12, "Si185–F267": 1.68}, "atoms_with_a_hole": [{"atom": "F267", "which": "added", "place": "1.0 Å into the amorphous SiO₂ from interface 1", "bonds_angstrom": {"Si185": 1.684, "Ga150": 2.115}, "bond_angles_degrees": [118], "iao_charge": -0.47, "F 1s binding energy from the valence edge of GaN, eV": {"HSE06": 685.15, "r²SCAN": 685.75, "PBEsol": 685.83}}, {"atom": "Si185", "which": "bonded to the added F", "place": "2.0 Å into the amorphous SiO₂ from interface 1", "bonds_angstrom": {"O238": 1.581, "O243": 1.593, "O228": 1.597, "F267": 1.684}, "iao_charge": 1.85, "Si 2p shift, eV": {"HSE06": 0.72, "r²SCAN": 0.66, "PBEsol": 0.57}, "parts_of_PBEsol's_shift_eV": {"initial_state": 0.81, "final_state": -0.24}, "change_eV": {"HSE06": 1.42, "r²SCAN": 1.37, "PBEsol": 1.29}, "parts_of_PBEsol's_change_eV": {"initial_state": 1.12, "final_state": 0.17}}, {"atom": "Ga136", "which": "3.1 Å from the defect's centre", "place": "1.1 Å into the GaN from interface 1", "bonds_angstrom": {"N122": 1.874, "N129": 1.882, "N121": 1.892}, "bond_angles_degrees": [116, 117, 121], "iao_charge": 0.96, "Ga 2p shift, eV": {"HSE06": 1.5, "r²SCAN": 1.41, "PBEsol": 1.34}, "parts_of_PBEsol's_shift_eV": {"initial_state": 1.31, "final_state": 0.03}, "change_eV": {"HSE06": 0.73, "r²SCAN": 0.72, "PBEsol": 0.69}, "parts_of_PBEsol's_change_eV": {"initial_state": 0.85, "final_state": -0.16}}, {"atom": "N129", "which": "2.8 Å from the defect's centre", "place": "1.4 Å into the GaN from interface 1", "bonds_angstrom": {"Ga136": 1.882, "Ga150": 1.91, "Ga114": 1.966, "Ga145": 1.981}, "iao_charge": -0.87, "N 1s shift, eV": {"HSE06": 0.77, "r²SCAN": 0.73, "PBEsol": 0.69}, "parts_of_PBEsol's_shift_eV": {"initial_state": 0.61, "final_state": 0.08}, "change_eV": {"HSE06": 1.17, "r²SCAN": 1.13, "PBEsol": 1.08}, "parts_of_PBEsol's_change_eV": {"initial_state": 1.16, "final_state": -0.08}}], "near_atoms_angstrom": {"F267": [0.0, 0.0, 0.0], "Si185": [-1.04, 0.91, 0.96], "Ga150": [-0.67, -0.58, -1.92], "O243": [-1.95, -0.27, 1.51], "O238": [-1.73, 1.9, -0.05], "O228": [-0.09, 1.67, 2.0], "N129": [-0.29, 1.22, -2.45], "N135": [0.63, -1.92, -2.23], "Ga136": [1.47, 1.77, -2.08], "O154": [2.66, -1.69, 0.19], "Ga142": [2.42, -1.38, -1.57], "Ga145": [-1.67, 2.47, -1.78], "N134": [-2.45, -1.06, -2.38], "Si204": [-3.25, -1.14, 0.97], "N121": [2.84, 0.47, -2.2], "O241": [-2.76, -2.48, 0.21], "O235": [0.22, -1.56, 3.4]}, "PBEsol's initial-state changes of the near atoms' lines, with no hole, eV": {"Si185 2p": 1.12, "Ga150 2p": 0.84, "O243 1s": 0.6, "O238 1s": 0.83, "O228 1s": 0.83, "N129 1s": 1.16, "N135 1s": 0.52, "Ga136 2p": 0.85, "O154 1s": 0.41, "Ga142 2p": 0.46, "Ga145 2p": 0.69, "N134 1s": 0.49, "Si204 2p": 0.44, "N121 1s": 0.59, "O241 1s": 0.48, "O235 1s": 0.3}}, {"charge": "0", "net_spin_moment_mu_B": 1, "hirshfeld_spins_in_dft's_HSE06": {"Ga136": 0.53}, "place": "1.0 Å into the amorphous SiO₂ from interface 1", "new_bonds_angstrom": {"Ga150–F267": 2.09, "Si185–F267": 1.68}, "atoms_with_a_hole": [{"atom": "F267", "which": "added", "place": "1.0 Å into the amorphous SiO₂ from interface 1", "bonds_angstrom": {"Si185": 1.678, "Ga150": 2.086}, "bond_angles_degrees": [120], "iao_charge": -0.47, "F 1s binding energy from the valence edge of GaN, eV": {"HSE06": 684.6, "r²SCAN": 685.24, "PBEsol": 685.37}}, {"atom": "Si185", "which": "bonded to the added F", "place": "2.0 Å into the amorphous SiO₂ from interface 1", "bonds_angstrom": {"O238": 1.579, "O243": 1.598, "O228": 1.601, "F267": 1.678}, "iao_charge": 1.85, "Si 2p shift, eV": {"HSE06": 0.24, "r²SCAN": 0.21, "PBEsol": 0.16}, "parts_of_PBEsol's_shift_eV": {"initial_state": 0.44, "final_state": -0.28}, "change_eV": {"HSE06": 0.94, "r²SCAN": 0.92, "PBEsol": 0.87}, "parts_of_PBEsol's_change_eV": {"initial_state": 0.74, "final_state": 0.13}}, {"atom": "Ga136", "which": "3.0 Å from the defect's centre", "place": "0.6 Å into the GaN from interface 1", "bonds_angstrom": {"N122": 1.98, "N129": 2.007, "N121": 2.017}, "bond_angles_degrees": [105, 106, 111], "iao_charge": 0.59, "Ga 2p shift, eV": {"HSE06": -0.23, "r²SCAN": -0.24, "PBEsol": -0.22}, "parts_of_PBEsol's_shift_eV": {"initial_state": -0.14, "final_state": -0.08}, "change_eV": {"HSE06": -1.0, "r²SCAN": -0.93, "PBEsol": -0.86}, "parts_of_PBEsol's_change_eV": {"initial_state": -0.6, "final_state": -0.26}}, {"atom": "N129", "which": "2.8 Å from the defect's centre", "place": "1.4 Å into the GaN from interface 1", "bonds_angstrom": {"Ga150": 1.894, "Ga114": 1.926, "Ga145": 1.955, "Ga136": 2.007}, "iao_charge": -0.87, "N 1s shift, eV": {"HSE06": -0.23, "r²SCAN": -0.22, "PBEsol": -0.2}, "parts_of_PBEsol's_shift_eV": {"initial_state": -0.2, "final_state": 0.0}, "change_eV": {"HSE06": 0.17, "r²SCAN": 0.18, "PBEsol": 0.19}, "parts_of_PBEsol's_change_eV": {"initial_state": 0.35, "final_state": -0.16}}], "near_atoms_angstrom": {"F267": [0.0, 0.0, 0.0], "Si185": [-0.98, 0.99, 0.93], "Ga150": [-0.56, -0.44, -1.96], "O243": [-1.92, -0.15, 1.53], "O238": [-1.67, 1.98, -0.08], "O228": [-0.02, 1.75, 1.97], "N129": [-0.16, 1.34, -2.47], "Ga136": [1.57, 1.93, -1.65], "N135": [0.74, -1.81, -2.27], "O154": [2.74, -1.62, 0.14], "Ga142": [2.53, -1.25, -1.62], "Si204": [-3.18, -1.04, 0.94], "Ga145": [-1.54, 2.56, -1.81], "N134": [-2.35, -0.95, -2.41], "O241": [-2.66, -2.38, 0.19], "O235": [0.3, -1.46, 3.38], "N121": [2.94, 0.58, -2.25]}, "PBEsol's initial-state changes of the near atoms' lines, with no hole, eV": {"Si185 2p": 0.74, "Ga150 2p": 0.29, "O243 1s": 0.18, "O238 1s": 0.43, "O228 1s": 0.48, "N129 1s": 0.35, "Ga136 2p": -0.6, "N135 1s": 0.06, "O154 1s": 0.06, "Ga142 2p": 0.01, "Si204 2p": 0.11, "Ga145 2p": 0.23, "N134 1s": 0.09, "O241 1s": 0.17, "O235 1s": 0.09, "N121 1s": -0.21}}], "agreement_of_the_functionals_on_the_changes": {"margin": 0.1, "all methods": {"on_each_atom's_sign": {"agree": 6, "disagree": 0}, "on_each_pair's_order": {"agree": 15, "disagree": 0}}, "r²SCAN against HSE06": {"on_each_atom's_sign": {"agree": 6, "disagree": 0}, "on_each_pair's_order": {"agree": 15, "disagree": 0}, "mean_difference": -0.00667, "mean_absolute_difference_as_percent_of_the_mean_size": 3.7, "mean_absolute_difference_in_changes_between_atoms_as_percent_of_their_mean_size": 5.0}, "PBEsol against HSE06": {"on_each_atom's_sign": {"agree": 6, "disagree": 0}, "on_each_pair's_order": {"agree": 15, "disagree": 0}, "mean_difference": -0.0283, "mean_absolute_difference_as_percent_of_the_mean_size": 9.0, "mean_absolute_difference_in_changes_between_atoms_as_percent_of_their_mean_size": 11.2}}, "median minutes for one hole on 32 CPUs, with each functional starting from the last one's orbitals": {"PBEsol": 6.6, "r²SCAN": 6.5, "HSE06": 54.2}, "run_times": ["single points of the ground state in VASP, in PBEsol, then r²SCAN, then HSE06, 3 runs (266 atoms): 3,467 to 7,830 s each on 32 vCPUs (Intel Xeon).", "single points with a core hole in VASP, in PBEsol, then r²SCAN, then HSE06, 16 runs (266 atoms): 2,831 to 9,144 s each on 32 vCPUs (AMD EPYC, Intel Xeon).", "single points with a core hole in VASP, in PBEsol, then r²SCAN (266 atoms): 1,478 s on 32 vCPUs (AMD EPYC)."]}